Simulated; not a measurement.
{"fragment": "MoF6", "formula": "MoF6", "covered_by": "N(CH3)2*, 4 in the cell, or 3.2 a nm²", "face": "tetragonal MoSi₂(112)", "about": "Part of a network of reactions for the thermal atomic layer deposition of MoSi2 on itself. The slab was cut from the crystal at rev-vdW-DF2's lattice (a = 3.215, c = 7.867 Å), and is 8.3 Å thick, with its lowest 57% of atoms held and Si outermost. In rev-vdW-DF2 it had the lowest surface energy of 19 endings of 9 low-index faces that aren't polar, each in its smallest cell, at chemical potentials midway between those of the film's equilibria with its two neighbouring solids. In rev-vdW-DF2's tests of this slab with Cl, CO and an adatom, a finer k-mesh than the energies' moved an energy of adsorption by up to 0.02 eV (1.8%), a wider cell (where the site was the same) by 0.03 eV (2.3%), and more held layers by 0.09 eV (7.4%), where the percentages are of those energies' mean size. Its outer atoms shift off their symmetric places, in patterns that lie within 0.02 eV a cell of one another. The film is taken to be this form of the crystal, though it may grow in another, or be amorphous.", "method": "Plane-wave PAW DFT in our DFT code. rev-vdW-DF2 made the structures and vibrations, from starts that learned potentials proposed, and r²SCAN+rVV10, optB88-vdW and RPBE are single points on those structures. optB88-vdW is close kin to rev-vdW-DF2, so their agreement shows little. RPBE has no dispersion, so it binds large fragments too weakly, to the slab and to each other. A star marks what is adsorbed. Energies are electronic, with no zero-point energy unless they say so. PET-MAD ran with D3 dispersion. The slab is Mo24Si60, with its lowest 48 atoms held, in a cell of 1.24 nm² by 30 Å, with a dipole correction. Its k-mesh is 2×2 shifted for structures and 3×3 for energies, which are extrapolated from a Gaussian smearing of 0.2 eV. Each energy had a search for lower electronic states. rev-vdW-DF2's also tested for a magnet, and the other methods have spin only where it found one. In a bond or a structure the slab's atoms are marked (s) and the layer's (l), and z is from the slab's highest atom under the layer alone. Atoms count as bonded within 1.22 times the sum of their covalent radii plus 0.1 Å, and hollows of different stacking aren't told apart. Wavenumbers are with the slab held still, so by the reduced mass the stretch of a bond to one of its atoms is too low, by up to about half where that atom is much the lighter. The layer is held still too, so the stretch of a heavy atom's bond to one of its light atoms can be several times too low. The layer's copies are spectators, and whatever the equation names is added to them. Every structure has that same count, which stay whole on the slab but are arranged anew, and its energy is taken against the layer alone, as its own search arranged it, which needn't be the lowest way. What is added can squeeze the spectators into the rest of a small cell, which can cost more than on a wide face at this coverage. Only a metal atom that is added, bare or in a complex, may bond to spectators, and not if one of its ligands is their like. Any other bond to one counts as another species, and so as another step. Whether such a layer would form, or last at a process's temperature, isn't tested here.", "the_layer_alone_in_rev-vdW-DF2": {"copies_by_their_bonds": {"N to 1 Si": 4}}, "known_errors": ["Against 9 binding energies of H, O and small molecules on Ru, Rh and Ir, derived from measurements, the mean absolute error was 0.33 eV (29% of the mean size) in rev-vdW-DF2, 0.49 (43%) in r²SCAN+rVV10, 0.33 (29%) in optB88-vdW and 0.29 (25%) in RPBE. In rev-vdW-DF2, all of them were too strong. RPBE's error is mostly that of NH₃ and two alkanes, which it binds too weakly or not at all. In rev-vdW-DF2, 7 differences between them of over 0.2 eV (0.61 on average) were 25% off, and 100% had the right sign. So rev-vdW-DF2 missed our pass mark (0.2 eV and 25%, with differences under 50% off and 85% right in sign). Trends between faces are barely tested. No measured case had a halogen, a precursor or a large ligand, or was on Mo or a compound.", "In all 26 whole reactions that were checked against tabulated enthalpies (of metal halides, carbonyls and RuO₄), all four methods put the way from the gaseous precursor to the film too far uphill, by a mean 1.6 to 1.9 eV a molecule (47% to 57% of the mean size). Their spread doesn't show this error, and how it's shared among the steps is unknown.", "That check is of clean faces. Among spectators only two values were checked, water's binding among O on Ru and CO's barrier to burning among O on Rh (with 0.44 of a layer, against the measured 0.5), and the mean absolute error was 0.18 eV (20% of the mean size) in rev-vdW-DF2, 0.33 (37%) in r²SCAN+rVV10, 0.18 (21%) in optB88-vdW and 0.27 (30%) in RPBE. These are too few for a pass.", "A lower arrangement may exist. A fragment that is no step's reactant has seldom had such a start.", "Of 161 random states and tops on covered faces, a search twice as long from another seed found one lower by over 0.1 eV for 29 (18%), by 1.12 eV at most, and only a higher one for 25. It found one for 1 of the 2 that had none.", "In 14 random cases with no spin in the narrower cells, VASP's r²SCAN+rVV10 gave the saddles' heights over their two ends within 0.008 eV of this program's on average (1.0% of their mean size), and 0.04 eV at worst."], "search": "The learned potential PET-MAD relaxed 56 starts, and then 32 changes to the lowest. The starts brought the free molecule down onto the layer or into a hole in it, or took its poses from the clean face, so a lower form may lie behind a barrier. Some were set aside, as one of the slab's atoms left its site (1 start). Another learned potential relaxed the lowest again. DFT relaxed 5 of the proposed structures.", "reaction": "MoF6(g) → MoF6*", "its_energy_eV": {"covered": {"rev-vdW-DF2": -2.51, "r²SCAN+rVV10": -3.21, "optB88-vdW": -2.86, "RPBE": -1.5, "range": "1.71 eV, 68% of their mean size (0.70 eV without RPBE)", "signs": "agree"}, "clean": {"rev-vdW-DF2": -2.46, "r²SCAN+rVV10": -3.16, "optB88-vdW": -2.69, "RPBE": -1.92}}, "rise_from_the_clean_face_eV": {"rev-vdW-DF2": -0.05, "r²SCAN+rVV10": -0.06, "optB88-vdW": -0.17, "RPBE": 0.42, "range": "0.59 eV, 337% of their mean size (0.12 eV without RPBE)", "signs": "differ, but only by RPBE's"}, "in_rev-vdW-DF2": {"bonded": "F to 1 Si (×2)", "bonded_on_the_clean_face": "F to 1 Si (×2)", "bonds_to_the_slab_Å": {"F5–Si(s)": [1.72], "F7–Si(s)": [1.72]}, "own_bonds_Å": {"Mo1–F2": 1.88, "Mo1–F3": 1.88, "Mo1–F4": 1.88, "Mo1–F5": 2.33, "Mo1–F6": 1.89, "Mo1–F7": 2.32}, "bader_charge_e": -1.77, "bader_charges_e": {"Mo1": 2.41, "F2": -0.64, "F3": -0.59, "F4": -0.59, "F5": -0.86, "F6": -0.63, "F7": -0.86}, "work_function_eV": {"the_layer_alone": 3.81, "with_it": 4.75}, "moment_of_the_cell_μB": 1.81, "to_the_nearest_spectators_Å": ["F6–H(l) 2.46", "F5–H(l) 2.47", "F2–H(l) 2.49"], "structure_Å": "Mo1 0.00 0.00 2.87; F2 1.23 1.21 2.12; F3 1.02 -0.87 4.18; F4 -0.86 1.03 4.18; F5 1.31 -1.44 1.60; F6 -1.30 -1.28 2.40; F7 -1.44 1.29 1.60; Si(s) 1.50 -1.55 -0.11; Si(s) -1.53 1.47 -0.11; H(l) -3.17 -2.77 2.95; H(l) 0.07 -3.55 1.88; H(l) 3.41 0.19 2.78"}, "doubts": ["Some of these results are doubtful; see the notes after them."], "notes_on_the_results": {"doubts": ["In MoF6* on the clean face one Mo–F bond is 2.40 Å, against another's 1.86, so that ligand has nearly left."]}, "run_times": ["a search for a fragment's layers with the learned potential PET-MAD (165 atoms): 3,953 s on 16 vCPUs (AMD EPYC).", "anneals by molecular dynamics, and relaxations with a learned potential, and not DFT (120 atoms): 122 s on one shared H100.", "relaxations with a learned potential, and not DFT, 2 runs (120 to 127 atoms): 2 to 3 s each on one shared H100.", "rev-vdW-DF2 relaxation of a slab in our DFT code, 10 runs (120 to 127 atoms): 144 to 861 s each on 16 vCPUs (AMD EPYC, Intel Xeon).", "rev-vdW-DF2 single point on a slab in our DFT code, with a search for lower electronic states, 3 runs (120 atoms): 85 to 1,082 s each on 16 vCPUs (AMD EPYC, Intel Xeon).", "a search for a fragment's poses with the learned potential PET-MAD (91 atoms): 348 s on 16 vCPUs (AMD EPYC).", "a search for a fragment's poses among spectators with the learned potential PET-MAD (127 atoms): 496 s on 16 vCPUs (AMD EPYC).", "r²SCAN+rVV10 single point on a slab in our DFT code, with a search for lower electronic states (120 atoms): 159 s on 16 vCPUs (AMD EPYC).", "optB88-vdW single point on a slab in our DFT code, with a search for lower electronic states (120 atoms): 51 s on 16 vCPUs (Intel Xeon).", "RPBE single point on a slab in our DFT code, with a search for lower electronic states (120 atoms): 140 s on 16 vCPUs (Intel Xeon).", "rev-vdW-DF2 single point on a slab in our DFT code, with a search for lower electronic states (127 atoms): 148 s on 32 vCPUs (AMD EPYC).", "rev-vdW-DF2 force constants of an adsorbate by finite differences in our DFT code, 2 runs (127 atoms): 818 to 1,217 s each on 16 vCPUs (AMD EPYC, Intel Xeon).", "r²SCAN+rVV10 single point on a slab in our DFT code, with a search for lower electronic states (127 atoms): 218 s on 32 vCPUs (AMD EPYC).", "optB88-vdW single point on a slab in our DFT code, with a search for lower electronic states (127 atoms): 705 s on 32 vCPUs (Intel Xeon).", "RPBE single point on a slab in our DFT code, with a search for lower electronic states (127 atoms): 87 s on 32 vCPUs (AMD EPYC)."]}